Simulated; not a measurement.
{"formula": "CaAu3Al7", "space_group": "R-3c", "property": "surface energy and work function", "of": {"face": "(1 0 -1 1)", "terminations": ["AuAl, with Ca at 0.47 Å beneath it as cut", "Al, with Al at 0.13 Å and AuAl at 0.68 Å beneath it as cut"]}, "method": {"name": "r²SCAN on a slab", "program": "dft", "known_error": "In our r²SCAN tests, work functions were 0.2 eV too low on average and up to 0.7 (37 faces of 16 crystals), and five elements' mean surface energies within 21% of measurement; compounds' are untested."}, "notes": ["The surface stress is rough: in our test on one face of a metal, it went from 0.8 to 1.9 N/m with the mesh and the thickness.", "The cut breaks 13.3 Au–Al (2.59 to 2.66 Å), 10.0 Al–Al (2.79 to 2.92 Å), 10.0 Ca–Al (3.34 to 3.36 Å) and 5.0 Ca–Au (3.24 Å) bonds per nm², for the two new faces together.", "The slab's two sides differ, so its energy and stress are their means, and any pair of numbers is in the order of the terminations.", "The slab is bare and stoichiometric. A learned potential (PET-OMat) chose its cut and starting positions, from which r²SCAN relaxed it, with its middle held. A reconstruction may have been missed, and no other thickness was tried.", "The values leave out spin–orbit coupling."], "structure": {"cell": {"a": 8.05, "c": 21.233}, "sites": [["Ca", "6b", 0, 0, 0], ["Au", "18e", 0.3254, 0, 0.25], ["Al", "6a", 0, 0, 0.25], ["Al", "36f", 0.0098, 0.2048, 0.1377]], "relaxed_in": "r²SCAN", "starting_structure": "a calculated one from the Materials Cloud three-dimensional crystals database, as copied in the data set Massive Atomic Diversity", "slab": {"atoms": 44, "thickness_A": 13.2, "surface_cell": {"a": 8.05, "b": 8.47, "gamma": 118.4}}}, "values": {"mean_surface_energy_J_per_m2": 1.22, "work_function_eV": [3.85, 4.36], "mean_tensile_surface_stress_averaged_over_directions_N_per_m": 0.5, "outer_atoms_move_out_from_slab_middle_A": [{"Au": -0.38, "Al": -0.23}, {"Al": -0.24}]}, "ground_state": {"method": "r²SCAN", "program": "dft", "energy_above_hull_meV_per_atom": 13, "magnetic_order": "none"}, "notes_on_the_results": {"notes": ["Another cut of this face gives 1.21 J/m², as the mean of its two sides.", "Another cut of this face gives 1.26 J/m²."]}, "run_times": {"this_property": ["The learned potential PET-OMat, first guess at the structure, which DFT may not use (22 atoms): 9 s on 4 vCPUs (AMD EPYC).", "The learned potential PET-OMat, screening and relaxations of candidate slabs, 3 runs (at most 112 atoms): from 2.0 min (1 face) to 6.0 min (14 faces) on 16 vCPUs (AMD EPYC), summing to 10 min.", "r²SCAN relaxation in a fixed cell, 7 runs (cell with vacuum): from 39 s (44 atoms, 25 k-points, 5 steps) to 2.5 min (66 atoms, 15 k-points, 6 steps) on 16 vCPUs (AMD EPYC), summing to 14 min.", "r²SCAN single point, 12 runs: from 34 s (22 atoms, 490 k-points) to 2.4 min (66 atoms, 28 k-points, cell with vacuum) on 16 vCPUs (AMD EPYC), summing to 20 min.", "Together these used 12 vCPU-hours.", "These runs were for 7 cuts of its faces together."]}}